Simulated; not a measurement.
{"formula": "MgPtZn4", "space_group": "F-43m", "property": "relaxed structure and formation energy", "method": {"name": "r²SCAN", "program": "dft", "known_error": "On alloys and other crystals with few anions or none in our tests, it missed measured formation enthalpies by 0.05 eV per atom and volumes by 1.5% on average. Its competing phases and elements may have used any of our builds. Put on one zero, their energies agreed within 0.13 meV per atom in nine of ten, but about one magnetic run in fifty ended in another state."}, "notes": ["A learned potential took the relaxation's first steps, and DFT finished it. No distortion of lower symmetry was looked for, except any that an order of spins or orbitals brings, so the crystal may be unstable against one.", "The values with spin–orbit coupling rest on a further run, with no atom moved. All the others leave it out.", "The hull is built from a list of measured and predicted phases of these elements, in the same method. Most of those were relaxed by a learned potential and then loosely by DFT, which in a few left the potential's cell as it was.", "In our tests the cohesive energies of 22 transition metals missed by 0.4 eV per atom on average, and a compound carries its elements' errors in proportion.", "The states at the Fermi level are averaged over about 0.1 eV.", "The formation energy is relative to hcp Mg, fcc Pt and hcp Zn.", "Our list of phases has no other structure of this formula, so none was compared."], "structure": {"cell": {"a": 6.993}, "sites": [["Mg", "4a", 0, 0, 0], ["Pt", "4c", 0.25, 0.25, 0.25], ["Zn", "16e", 0.6247, 0.6247, 0.6247]], "relaxed_in": "r²SCAN", "before_relaxation": {"source": "a calculated one from the Alexandria database", "space_group": "F-43m", "cell": {"a": 7.087}, "sites": [["Mg", "4a", 0, 0, 0], ["Pt", "4c", 0.25, 0.25, 0.25], ["Zn", "16e", 0.6247, 0.6247, 0.6247]]}}, "values": {"formation_energy_eV_per_atom": -0.371, "energy_above_hull_meV_per_atom": 34, "cohesive_energy_eV_per_atom": 2.58, "band_gap_eV": 0.0, "states_at_fermi_level_per_eV_per_atom": 0.09, "unenhanced_sommerfeld_coefficient_mJ_per_K2_per_mol_of_atoms": 0.21, "density_g_per_cm3": 9.34, "volume_Å3_per_atom": 14.25, "magnetic_order": "none", "formation_energy_with_spin_orbit_eV_per_atom": -0.361, "band_gap_with_spin_orbit_eV": 0.0, "states_at_fermi_level_with_spin_orbit_per_eV_per_atom": 0.08, "dimensions_of_bonding": 3, "is_polar": false, "nearest_neighbours_Å": {"Zn–Zn": 2.47, "Mg–Zn": 2.9, "Pt–Zn": 2.9}, "neighbours": {"Mg": "12 Zn at 2.90 Å and 4 Pt at 3.03 Å", "Pt": "12 Zn at 2.90 Å and 4 Mg at 3.03 Å", "Zn": "6 Zn (3 at 2.47 and 3 at 2.48 Å), 3 Pt at 2.90 Å and 3 Mg at 2.90 Å [icosahedron]"}, "lowest_mixture_of_other_formulas": [{"formula": "Mg2PtZn3", "space_group": "R-3m", "share_of_atoms": 0.5, "formation_energy_eV_per_atom": -0.485, "structure_is_from": "Alexandria"}, {"formula": "Pt2Zn11", "space_group": "I-43m", "share_of_atoms": 0.433, "formation_energy_eV_per_atom": -0.306, "structure_is_by_analogy": true}, {"formula": "PtZn3", "space_group": "I4/mmm", "share_of_atoms": 0.067, "formation_energy_eV_per_atom": -0.441, "structure_is_from": "the Materials Project"}], "energy_above_that_mixture_meV_per_atom": 34}, "notes_on_the_results": {"notes": ["No lower state came from starting with parallel spins.", "It has no gap, as the valence and conduction bands overlap, by at least 0.50 eV.", "With spin–orbit coupling it has no gap, as the valence and conduction bands overlap by at least 0.42 eV. Without it there is none, as they overlap by at least 0.50 eV. The two overlaps come from different k-points, so a change in them needn't all be the coupling's."]}, "run_times": {"relaxation_and_ground_state": ["The learned potential PET-MAD, first guess at the structure, which DFT may not use (6 atoms): 16 s on 4 vCPUs (AMD EPYC).", "r²SCAN single point, 5 runs (6 atoms): from 6 s (5×5×5 k-mesh, spin-polarised) to 12 s (1,024 k-points) on 4 vCPUs (AMD EPYC), summing to 45 s.", "r²SCAN relaxation, 2 runs (6 atoms): 7 s (6×6×6 k-mesh, 5 steps) and 8 s (432 k-points, 4 steps) on 4 vCPUs (AMD EPYC).", "r²SCAN single point with band energies, 3 runs (6 atoms, 8×8×8 k-mesh): from 11 s (bands at 22 k-points) to 18 s (bands at 96 k-points) on 4 vCPUs (AMD EPYC), summing to 42 s.", "r²SCAN single point with density of states (6 atoms, 6×6×6 k-mesh, 12×12×12 k-mesh for the density of states): 9 s on 4 vCPUs (AMD EPYC).", "r²SCAN+SOC single point with density of states (6 atoms, 6×6×6 k-mesh, 12×12×12 k-mesh for the density of states): 8 s on 16 vCPUs (AMD EPYC).", "r²SCAN+SOC single point with band energies (6 atoms, 6×6×6 k-mesh, bands at 10 k-points): 11 s on 4 vCPUs (AMD EPYC).", "Together these used 11 vCPU-minutes."]}}